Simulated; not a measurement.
{"property": "energy of a planar fault in a random alloy", "host": "Cu", "host_structure": "fcc", "alloy": "Cu(1−x)Au(x) at x = 0.5", "fault": "intrinsic stacking fault on (1 1 1)", "series": ["The intrinsic stacking fault on (1 1 1) in fcc Cu(1−x)Au(x)"], "definition": "The energy is the excess over the same cell before it slips, for each unit of area. It's the mean over six planes, each slipped in turn, with no atoms changing places, and so with no segregation. The alloy is taken as random, in the host's structure, and needn't be stable so.", "method": "r²SCAN, with plane waves and PAW, in a leaning periodic cell of 72 atoms with no vacuum, and one fault in its 13 Å. The cell is a special quasirandom one of our own making, with as many guests in each plane, annealed so that their pairs, and the changes in those on slipping, are near a random alloy's. Its volume and atoms were relaxed. After each slip the atoms and the cell's height relaxed again. The plane waves faded out smoothly about a cutoff of 450 eV, with Gaussian smearing of 0.2 eV, and energies are taken to zero width. It was relaxed on 3×3×2 k-points, and its energy is on 6×6×4. The DFT code's search for lower electronic states ran on each final structure, on the coarser mesh, and included magnetic ones. PBEsol and RPBE repeated every slip as single points on r²SCAN's structures, at 360 and 360 eV. The structures were scaled by 0.997 for PBEsol and 1.027 for RPBE, which brings the pure host to that functional's own volume. There is no spin–orbit coupling, and no vibration or temperature. r²SCAN took 3 such cells, from different seeds, and the energy is their mean. The other methods took the first alone, and add r²SCAN's change from that to the mean. The details below are the first's.", "known_errors": "The changes from the pure host missed their check against six measured alloys, of Cu, Ag, Ni and Ge. All fell, as measured, but five fell too far, and the median error was 91% (19 mJ/m²). In Cu that can take the energy below zero, where the measured ones stay positive. The one semiconductor was GeSi, whose measured change is within its own error. Real alloys needn't be random. Denser k-meshes moved three metallic alloys' energies by about 2 mJ/m² or less, which is up to a third of a small one. Six pure metals in this short cell were within 3 mJ/m² of their own records, which is 16% for Ag. Dilute cells from different seeds can be alike, and then understate the error. ", "fault_energy_mJ_per_m2": {"r2SCAN": 47.9, "PBEsol": 50.9, "RPBE": 40.4}, "agreement": "The methods agree on the sign. They span 10.5, or 23% of their mean size.", "by_cell_r2SCAN_mJ_per_m2": [49.7, 49.6, 44.2], "by_slip_mJ_per_m2": {"r2SCAN": [49.2, 43.9, 97.3, 48.6, 34.3, 24.7], "PBEsol": [52.7, 50.1, 98.4, 47.3, 35.8, 31.8], "RPBE": [45.6, 37.9, 75.8, 38.3, 31.3, 24.3]}, "standard_deviation_of_single_slips_r2SCAN_mJ_per_m2": 25.2, "at_the_fault_r2SCAN": {"on_the_coarser_mesh_mJ_per_m2": 82.3, "expansion_along_the_normal_ang": 0.03, "bonds_across_a_plane": {"Au–Au": {"count": 9.0, "mean_ang": 2.86}, "Au–Cu": {"count": 18.0, "mean_ang": 2.75}, "Cu–Cu": {"count": 9.0, "mean_ang": 2.71}}}, "before_the_slip_r2SCAN": {"a_ang": 3.889, "a_over_the_host's": 1.0875, "bonds_in_the_cell": {"Au–Au": {"count": 108.0, "mean_ang": 2.845}, "Au–Cu": {"count": 216.0, "mean_ang": 2.74}, "Cu–Cu": {"count": 108.0, "mean_ang": 2.69}}, "mean_bader_charges_e": {"Cu": 0.26, "Au": -0.26}, "cell_ang": [[8.249, -4.763, 0.0], [0.0, 9.525, 0.0], [0.0, 0.0, 13.471]], "atoms_ang": ["Cu 1.309 0.755 1.221", "Au 2.542 3.015 1.099", "Au 4.199 0.791 0.985", "Au 5.407 3.386 1.037", "Cu 6.893 0.710 1.141", "Au -0.009 7.934 1.210", "Au 1.348 5.502 1.243", "Au 2.762 -1.560 1.082", "Cu 4.187 5.698 1.023", "Cu 5.550 -1.494 1.088", "Cu 6.957 -3.948 1.136", "Cu -0.098 3.122 1.210", "Cu 2.662 1.536 3.305", "Au 3.949 3.987 3.327", "Au 5.652 1.561 3.339", "Au 7.038 4.040 3.517", "Cu 0.004 6.401 3.378", "Cu 1.394 -0.685 3.492", "Au 2.609 6.403 3.589", "Au 4.054 -0.718 3.471", "Au 5.539 -3.086 3.139", "Cu 6.944 -0.779 3.254", "Cu 0.053 1.616 3.248", "Cu 1.263 3.880 3.338", "Cu 0.095 -0.067 5.692", "Au 1.370 2.243 5.474", "Cu 2.696 -0.076 5.702", "Au 4.109 2.306 5.578", "Au 5.463 -0.039 5.807", "Cu 6.982 2.423 5.662", "Au 0.045 4.897 5.444", "Cu 1.344 7.304 5.669", "Cu 2.713 4.757 5.665", "Cu 4.015 -2.337 5.721", "Au 5.397 4.802 5.608", "Au 6.848 -2.392 5.477", "Cu 1.445 0.692 7.801", "Au 2.816 3.033 7.920", "Cu 4.041 0.661 7.922", "Au 5.654 3.044 7.887", "Cu 6.888 0.765 7.860", "Cu 0.089 7.985 7.792", "Au 1.378 5.709 7.786", "Cu 2.775 -1.520 7.795", "Au 4.129 5.666 7.967", "Cu 5.422 -1.583 7.898", "Au 6.960 -4.034 7.868", "Au -0.026 3.213 7.795", "Cu 2.713 1.533 10.154", "Cu 4.221 4.002 10.142", "Au 5.272 1.536 10.141", "Cu 6.815 4.002 10.142", "Au -0.052 6.434 10.056", "Au 1.540 -0.831 10.033", "Cu 2.784 6.352 10.105", "Cu 4.107 -0.865 9.973", "Cu 5.486 -3.243 10.139", "Au 6.720 -0.853 10.078", "Au 0.035 1.530 10.124", "Au 1.495 3.961 10.148", "Au 0.144 -0.028 12.416", "Cu 1.420 2.312 12.327", "Cu 2.823 0.084 12.271", "Cu 4.023 2.356 12.295", "Cu 5.487 -0.003 12.328", "Au 6.773 2.393 12.346", "Au -0.009 4.733 12.431", "Cu 1.405 7.119 12.323", "Au 2.912 4.753 12.365", "Au 4.102 -2.262 12.207", "Cu 5.543 4.789 12.249", "Au 6.857 -2.437 12.492"]}, "run_times": ["r²SCAN relaxation of the perfect crystal, in the DFT code (1 atoms): 12 s on 8 vCPUs (AMD EPYC).", "r²SCAN relaxation and single point of the perfect alloy, in the DFT code, 3 runs (72 atoms): 699 to 958 s each on 16 vCPUs (AMD EPYC).", "r²SCAN relaxation and single point of the alloy, slipped on one plane, in the DFT code, 18 runs (72 atoms): 540 to 888 s each on 16 vCPUs (AMD EPYC).", "PBEsol search for the perfect crystal's volume, in the DFT code (1 atoms): 4 s on 8 vCPUs (AMD EPYC).", "PBEsol single points on r²SCAN's structures, in the DFT code, 7 runs (72 atoms): 176 to 267 s each on 16 vCPUs (AMD EPYC).", "RPBE search for the perfect crystal's volume, in the DFT code (1 atoms): 6 s on 8 vCPUs (AMD EPYC).", "RPBE single points on r²SCAN's structures, in the DFT code, 7 runs (72 atoms): 185 to 333 s each on 16 vCPUs (AMD EPYC)."]}